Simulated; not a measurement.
{"material": "amorphous Si₆₁Al₂₄Ca₁₅ oxynitride with 16% N", "family": "silicate glasses and oxynitrides", "design": {"base": "Si", "second": "Ca", "second_percent": 15, "third": "Al", "third_percent": 24, "fourth": null, "fourth_percent": 0, "nitrogen": 16}, "nominal_atomic_percent": {"Al": 9.22, "Ca": 5.77, "N": 9.85, "O": 51.72, "Si": 23.44}, "method": "One cell of this glass, which learned potentials quenched from the melt and DFT then relaxed. One cell's values scatter about the glass's. Springs kept the hot anions from pairing. So fast a quench leaves more disorder than a real glass has, and the composition may really crystallise or unmix. VASP then calculated the cells in r²SCAN+rVV10 at one k-point, without spin. A learned potential proposes how the ions follow a strain or a field, and directions in which it slides are pinned. That can leave one cell's modulus a fifth too high. The moduli are Voigt's averages, an upper bound. Neighbours are counted within 1.32 times the cation's usual distance to its three nearest anions, and their means are over the cations. The mean bond length averages each kind of bond's median. The formation energy is from the elements' crystals and molecules, with no correction. The electrons' responses are plain r²SCAN's. The spectrum is of independent electrons on a finer mesh, with the empty bands raised by HSE06's shift. Tauc's line is fitted where α is 30,000 to 200,000 per cm, and no gap is given where it ends well below the cells' lowest transitions. The index is at 633 nm, from ε∞ in a finite field, with that spectrum's dispersion.", "check_against_measurements": {"summary": "Against measurements on dense films and bulk glasses of oxides and oxynitrides, this method's mean error, and its root-mean-square error in a change, were: density 1% low and 5% (45 cases); Young's modulus 18% low and 21% (29 cases); index 1% high and 3% (34 cases); dielectric constant κ 3% low and 37% (76 cases); Tauc gap 13% low and 23% (31 cases, and 1 with no value). Over amorphous materials of all sorts, they were 1% high and 2% for 50 bond lengths, and 1% high and 13% for 53 coordination numbers. No formation energy or thermal conductivity was compared.", "properties": {"density": {"bar": "met", "least_change_taken_as_resolved": "12%"}, "Young's modulus": {"bar": "missed, with an error in a change of 21% (23% among films), against a bar of 11% and 64% for predicting no change", "least_change_taken_as_resolved": "26%"}, "refractive index": {"bar": "missed, with an error in a change of 4.1% among films, against a bar of 3.5% and 19% for predicting no change", "least_change_taken_as_resolved": "7%"}, "dielectric constant κ": {"bar": "missed, with an error in a change of 37% (45% among films), against a bar of 15% and 90% for predicting no change", "least_change_taken_as_resolved": "57%"}, "Tauc gap": {"bar": "missed, with an error in a change of 23%, against a bar of 9% and 39% for predicting no change", "least_change_taken_as_resolved": "26%"}, "mean bond length": {"bar": "missed, with an error in a change of 2.7% among films, against a bar of 2% and 22% for predicting no change", "least_change_taken_as_resolved": "4%"}, "mean coordination number": {"bar": "missed, with an error in a change of 13% (15% among films), against a bar of 10% and 69% for predicting no change", "least_change_taken_as_resolved": "17%"}}}, "atoms_in_the_cell": {"Al": 8, "Ca": 6, "N": 10, "O": 51, "Si": 24}, "density_g_per_cm3": 2.458, "youngs_modulus_gpa": 78.035, "mean_coordination": 4.316, "mean_bond_length_angstrom": 1.845, "formation_energy_ev_per_atom": -2.732, "static_dielectric_constant": 6.13, "refractive_index": 1.587, "tauc_gap_ev": 5.946, "bulk_modulus_gpa": 45.994, "shear_modulus_gpa": 32.054, "electronic_dielectric_constant": 2.477, "hse06_gap_between_levels_at_gamma_ev": 4.691, "failures": [], "structure_from_the_learned_potential": {"cubic_cell_side_angstrom": 11.22, "positions_angstrom": {"Al": [[6.586, 0.843, 0.424], [1.418, 6.174, 7.033], [3.032, 4.267, 6.286], [7.604, 3.597, 7.935], [7.404, 2.608, 4.429], [0.404, 6.511, 10.574], [4.046, 10.697, 5.643], [1.24, 3.026, 4.094]], "Ca": [[9.594, 7.908, 1.51], [3.867, 0.039, 11.068], [4.468, 2.376, 2.187], [4.555, 10.437, 8.367], [11.012, 2.898, 7.01], [11.17, 3.592, 11.072]], "N": [[7.773, 8.851, 9.247], [1.145, 10.783, 3.402], [3.932, 10.847, 3.86], [0.188, 9.867, 6.015], [1.748, 8.402, 4.857], [1.681, 7.895, 10.781], [5.385, 2.155, 0.029], [10.447, 8.128, 10.394], [7.088, 2.394, 6.345], [9.681, 9.974, 8.179]], "O": [[10.459, 9.323, 3.349], [10.295, 0.649, 2.015], [4.649, 0.956, 6.382], [9.674, 3.187, 2.013], [6.238, 10.536, 10.706], [9.434, 0.639, 6.348], [10.39, 5.421, 3.344], [5.732, 4.945, 0.14], [1.285, 4.054, 2.612], [10.364, 5.416, 9.661], [3.636, 6.6, 9.38], [0.831, 10.504, 9.904], [8.267, 4.08, 4.159], [0.468, 0.674, 7.7], [6.567, 10.389, 4.291], [11.125, 5.335, 7.132], [3.903, 3.916, 9.817], [0.183, 9.668, 1.031], [1.596, 5.14, 10.285], [5.773, 0.36, 1.975], [10.712, 3.0, 4.448], [5.64, 2.468, 4.252], [2.433, 5.909, 5.525], [7.756, 9.152, 6.418], [6.414, 3.688, 9.119], [7.236, 0.074, 7.817], [9.627, 7.311, 7.961], [2.893, 0.631, 9.115], [11.186, 5.91, 1.01], [4.016, 7.021, 0.62], [3.953, 9.174, 10.073], [8.616, 4.919, 7.6], [0.68, 2.054, 9.801], [5.313, 8.988, 2.467], [2.501, 1.895, 3.748], [8.206, 1.401, 0.669], [8.193, 1.488, 3.384], [5.185, 9.464, 6.255], [4.029, 7.082, 3.848], [1.508, 7.82, 7.522], [2.496, 4.963, 7.83], [8.131, 9.245, 0.814], [6.446, 7.789, 4.525], [6.029, 6.477, 2.211], [1.567, 6.614, 3.008], [8.834, 2.307, 8.196], [1.69, 3.362, 5.755], [4.605, 3.651, 6.339], [2.845, 0.697, 1.575], [2.799, 10.113, 6.766], [6.381, 7.61, 11.039]], "Si": [[10.573, 10.865, 7.074], [9.005, 1.642, 2.015], [5.553, 6.483, 0.624], [0.534, 9.535, 4.396], [9.723, 3.928, 3.528], [5.454, 7.571, 3.249], [1.297, 0.712, 9.191], [5.428, 10.495, 3.099], [2.597, 0.391, 3.121], [0.573, 9.148, 10.734], [2.956, 5.132, 9.432], [11.092, 10.541, 2.32], [1.643, 9.031, 6.48], [2.491, 7.019, 4.266], [6.522, 9.17, 5.389], [0.561, 5.491, 2.456], [8.14, 1.278, 7.158], [9.493, 8.486, 9.08], [9.874, 5.735, 8.137], [5.424, 3.592, 10.393], [5.36, 2.308, 5.882], [7.095, 9.096, 10.833], [3.336, 7.771, 10.52], [7.989, 9.835, 7.886]]}}, "structure_relaxed_by_dft": {"cubic_cell_side_angstrom": 11.212, "positions_angstrom": {"Al": [[6.575, 0.85, 0.424], [1.396, 6.163, 7.006], [3.041, 4.279, 6.279], [7.59, 3.596, 7.922], [7.397, 2.619, 4.424], [0.395, 6.508, 10.56], [4.042, 10.698, 5.653], [1.243, 3.026, 4.118]], "Ca": [[9.587, 7.906, 1.507], [3.87, 0.032, 11.078], [4.452, 2.361, 2.199], [4.568, 10.425, 8.376], [11.045, 2.888, 7.043], [11.118, 3.603, 11.016]], "N": [[7.766, 8.854, 9.241], [1.138, 10.764, 3.403], [3.933, 10.836, 3.862], [0.182, 9.844, 6.004], [1.747, 8.386, 4.851], [1.679, 7.892, 10.77], [5.364, 2.154, 0.04], [10.43, 8.12, 10.394], [7.086, 2.397, 6.34], [9.676, 9.975, 8.174]], "O": [[10.437, 9.308, 3.342], [10.282, 0.646, 2.002], [4.646, 0.964, 6.391], [9.676, 3.191, 2.027], [6.239, 10.543, 10.689], [9.434, 0.641, 6.333], [10.398, 5.421, 3.352], [5.726, 4.951, 0.114], [1.304, 4.052, 2.64], [10.343, 5.416, 9.642], [3.649, 6.594, 9.391], [0.803, 10.506, 9.899], [8.261, 4.091, 4.163], [0.486, 0.655, 7.679], [6.572, 10.381, 4.283], [11.101, 5.316, 7.117], [3.893, 3.913, 9.796], [0.181, 9.651, 1.035], [1.585, 5.14, 10.261], [5.76, 0.352, 1.964], [10.708, 3.004, 4.47], [5.633, 2.464, 4.251], [2.417, 5.892, 5.496], [7.765, 9.157, 6.408], [6.4, 3.65, 9.107], [7.235, 0.084, 7.811], [9.637, 7.32, 7.947], [2.894, 0.595, 9.123], [11.174, 5.879, 0.999], [4.015, 7.015, 0.638], [3.966, 9.164, 10.088], [8.576, 4.938, 7.599], [0.681, 2.075, 9.745], [5.316, 8.975, 2.465], [2.491, 1.883, 3.769], [8.191, 1.421, 0.672], [8.186, 1.491, 3.389], [5.19, 9.465, 6.254], [4.032, 7.055, 3.835], [1.502, 7.802, 7.517], [2.5, 4.986, 7.812], [8.13, 9.249, 0.816], [6.445, 7.776, 4.529], [6.041, 6.464, 2.206], [1.57, 6.625, 2.974], [8.839, 2.319, 8.184], [1.7, 3.349, 5.781], [4.616, 3.667, 6.337], [2.838, 0.69, 1.584], [2.797, 10.099, 6.766], [6.38, 7.613, 11.036]], "Si": [[10.566, 10.85, 7.058], [9.0, 1.648, 2.02], [5.554, 6.479, 0.621], [0.526, 9.511, 4.387], [9.723, 3.933, 3.545], [5.459, 7.556, 3.246], [1.295, 0.705, 9.176], [5.422, 10.485, 3.099], [2.591, 0.382, 3.134], [0.567, 9.14, 10.727], [2.951, 5.133, 9.413], [11.08, 10.533, 2.317], [1.642, 9.017, 6.476], [2.489, 7.009, 4.244], [6.525, 9.164, 5.386], [0.567, 5.482, 2.448], [8.144, 1.283, 7.147], [9.488, 8.486, 9.075], [9.851, 5.737, 8.116], [5.408, 3.583, 10.382], [5.357, 2.313, 5.884], [7.091, 9.1, 10.823], [3.333, 7.763, 10.527], [7.987, 9.836, 7.88]]}}, "run_times": ["melt and quench on the learned potential PET-MAD-S 1.6, 6 runs (99 to 104 atoms): 3,558 to 4,304 s each on 4 vCPUs (Intel Xeon).", "r²SCAN+rVV10 relaxation in VASP, 6 runs (99 to 104 atoms): 235 to 474 s each on 16 vCPUs (AMD EPYC, Intel Xeon).", "r²SCAN response to a field in VASP, 4 runs (99 to 104 atoms): 975 to 1,500 s each on 16 vCPUs (AMD EPYC).", "r²SCAN+rVV10 force constants in VASP, 4 runs (99 to 104 atoms): 370 to 482 s each on 16 vCPUs (Intel Xeon).", "r²SCAN+rVV10 elastic constants in VASP, 6 runs (99 to 104 atoms): 640 to 1,042 s each on 16 vCPUs (AMD EPYC, Intel Xeon).", "HSE06 levels in VASP, 4 runs (99 to 104 atoms): 138 to 177 s each on 16 vCPUs (AMD EPYC, Intel Xeon).", "r²SCAN optical spectrum in VASP, 4 runs (99 to 104 atoms): 387 to 557 s each on 16 vCPUs (Intel Xeon).", "r²SCAN response to a field in VASP (again, by damped steps, as the Born charges had missed their sum rule), 2 runs (99 to 102 atoms): 1,573 to 2,002 s each on 16 vCPUs (AMD EPYC)."]}